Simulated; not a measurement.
{"formula": "(SBr3)(AsF6)", "space_group": "P2_1/c", "property": "relaxed structure and formation energy", "method": {"name": "r²SCAN+rVV10", "program": "dft", "known_error": "On crystals of molecules or chains in our tests, it missed measured formation enthalpies by 0.07 eV per atom and volumes by 3% on average; but in 131 F-rich crystals, r²SCAN+rVV10, mostly without a U, made every volume smaller than the measured one, by 6% on average. Its competing phases and elements may have used any of our builds. Put on one zero, their energies agreed within 0.13 meV per atom in nine of ten, but about one magnetic run in fifty ended in another state."}, "notes": ["A learned potential took the relaxation's first steps, and DFT finished it. No distortion of lower symmetry was looked for, except any that an order of spins or orbitals brings, so the crystal may be unstable against one.", "The hull is built from a list of measured and predicted phases of these elements, in the same method. Most of those were relaxed by a learned potential and then loosely by DFT, which in a few left the potential's cell as it was.", "The cohesive energy is relative to free atoms, and not to free molecules.", "A label such as Br1 counts that element's sites, in the structure's order.", "Our list of phases has no other structure of this formula, so none was compared.", "In a crystal of molecules, the gap in r²SCAN+rVV10 was typically 35 to 45% narrower than by G₀W₀ in our tests."], "structure": {"cell": {"a": 7.759, "b": 9.157, "c": 11.95, "beta": 98.91}, "sites": [["As", "4e", 0.204, 0.2293, 0.0656], ["S", "4e", 0.1968, 0.6984, 0.7094], ["Br", "4e", 0.2027, 0.586, 0.2834], ["Br", "4e", 0.2665, 0.5532, 0.8525], ["Br", "4e", 0.4244, 0.6979, 0.6237], ["F", "4e", -0.0019, 0.2128, 0.5035], ["F", "4e", 0.1256, 0.0546, 0.0825], ["F", "4e", 0.1574, 0.2218, 0.6981], ["F", "4e", 0.2482, 0.1807, 0.9309], ["F", "4e", 0.2871, 0.0961, 0.5478], ["F", "4e", 0.4119, 0.1733, 0.1242]], "relaxed_in": "r²SCAN+rVV10", "before_relaxation": {"source": "a calculated one from the Materials Project", "space_group": "P2_1/c", "cell": {"a": 8.274, "b": 9.6, "c": 12.392, "beta": 96.82}, "sites": [["As", "4e", 0.2107, 0.2292, 0.0587], ["S", "4e", 0.2025, 0.7012, 0.7125], ["Br", "4e", 0.205, 0.5921, 0.2851], ["Br", "4e", 0.2566, 0.5593, 0.8499], ["Br", "4e", 0.4203, 0.6988, 0.6284], ["F", "4e", 0.0169, 0.2176, 0.4958], ["F", "4e", 0.1339, 0.0611, 0.0823], ["F", "4e", 0.1608, 0.2132, 0.6863], ["F", "4e", 0.2617, 0.1725, 0.929], ["F", "4e", 0.2907, 0.1021, 0.5331], ["F", "4e", 0.407, 0.1779, 0.1181]]}}, "values": {"formation_energy_eV_per_atom": -1.51, "energy_above_hull_meV_per_atom": 0, "cohesive_energy_eV_per_atom": 2.96, "band_gap_eV": 2.77, "gap_is_direct": false, "least_direct_gap_eV": 2.83, "density_g_per_cm3": 3.65, "volume_Å3_per_atom": 19.06, "magnetic_order": "none", "dimensions_of_bonding": 0, "is_polar": false, "nearest_neighbours_Å": {"As–F": 1.73, "S–Br": 2.16}, "neighbours": {"As": "6 F (1 at 1.73, 3 at 1.74 and 2 at 1.75 Å) [AsF₆ octahedron]", "S": "3 Br (1 at 2.16, 1 at 2.17 and 1 at 2.18 Å)", "Br1, Br2 and Br3": "1 S at 2.16 to 2.18 Å", "F1, F2, F3, F4, F5 and F6": "1 As at 1.73 to 1.75 Å"}, "lowest_mixture_of_other_formulas": [{"formula": "(SF3)(AsF6)", "space_group": "P2_1/c", "share_of_atoms": 0.5, "formation_energy_eV_per_atom": -2.105, "structure_is_by_analogy": true}, {"formula": "SBr4", "space_group": "Ama2", "share_of_atoms": 0.227, "formation_energy_eV_per_atom": -0.045, "structure_is_by_analogy": true}, {"formula": "AsF3", "space_group": "Pna2_1", "share_of_atoms": 0.182, "formation_energy_eV_per_atom": -2.296, "structure_is_from": "the Materials Project"}, {"formula": "Br2", "share_of_atoms": 0.091}], "energy_above_that_mixture_meV_per_atom": -30}, "notes_on_the_results": {"notes": ["The strongest bonds, judged by their lengths, form separate AsF₆ and SBr₃ groups, and the shortest contact between those is Br–F at 2.69 Å.", "The formation energy is relative to grey As, orthorhombic S₈, solid Br₂ and F₂ molecules.", "The relaxed crystal is itself among the listed phases, one from the Materials Project, and the Materials Project or the COD lists a sample in its space group.", "No moments survive from a start with parallel spins.", "The band gap is indirect, from Γ to the zone-boundary point k = (0.5, 0, 0). The least direct gap lies at the zone-boundary point k = (0.5, 0, 0). Here k is in the reciprocal axes of the conventional cell."]}, "run_times": {"relaxation_and_ground_state": ["The learned potential PET-MAD, first guess at the structure, which DFT may not use (44 atoms): 24 s on 4 vCPUs (Intel Xeon).", "r²SCAN+rVV10 single point (44 atoms, 12 k-points, spin-polarised): 18 s on 16 vCPUs (Intel Xeon).", "r²SCAN+rVV10 relaxation, 2 runs (44 atoms): 32 s (54 k-points, 2 steps) and 45 s (12 k-points, 12 steps) on 16 vCPUs (Intel Xeon).", "r²SCAN+rVV10 single point with band energies, 2 runs (44 atoms, 12 k-points): 15 s (bands at 10 k-points) and 50 s (bands at 60 k-points) on 16 vCPUs (Intel Xeon).", "Together these used 44 vCPU-minutes."]}}